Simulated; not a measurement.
{"formula": "Ca3Cu2Ga3", "space_group": "Cmcm", "property": "plasma frequency and Fermi velocity", "method": {"name": "r²SCAN", "program": "The DFT code and BoltzTraP2 26.3.1", "known_error": "In our tests on 28 metals, its plasma frequencies missed the measured ones by 13% in the median and were mostly too high, most of all in the magnets Fe and FeSn, at 1.7 and 2.6 times the measured."}, "notes": ["BoltzTraP2 interpolated the bands from 836 irreducible k-points. The sums over the Fermi surface are at 300 K, without spin–orbit coupling. The plasma frequency is Drude's, unscreened. All electrons are taken to have one mean free path λ, which isn't calculated. Correlations that make electrons heavier are left out."], "structure": {"cell": {"a": 4.442, "b": 10.259, "c": 14.729}, "sites": [["Ca", "4c", 0, 0.112, 0.25], ["Ca", "8f", 0, 0.4082, 0.1081], ["Cu", "8f", 0, 0.2955, 0.597], ["Ga", "4c", 0, 0.8093, 0.25], ["Ga", "8f", 0, 0.1225, 0.0379]], "relaxed_in": "r²SCAN", "starting_structure": "a calculated one from the Alexandria database"}, "values": {"plasma_frequency_eV": 3.36, "rms_fermi_velocity_1e5_m_per_s": 3.94, "resistivity_times_mean_free_path_1e-16_ohm_m2": 19.0, "lowest_plasma_frequency_eV": 2.57, "highest_plasma_frequency_eV": 4.06, "resistivity_times_mean_free_path_along_best_axis_1e-16_ohm_m2": 13.6, "resistivity_times_mean_free_path_along_worst_axis_1e-16_ohm_m2": 31.0}, "ground_state": {"method": "r²SCAN", "program": "dft", "energy_above_hull_meV_per_atom": 20, "magnetic_order": "none"}, "notes_on_the_results": {"notes": ["The plasma frequency is 4.06 eV along a, 3.28 along c and 2.57 along b, with a root mean square of 3.36. On their own k-mesh, these sums have 0.58 states per eV and atom at the Fermi level.", "The resistivity times λ is 13.6 × 10⁻¹⁶ Ω m² along a, 19.3 along c and 31.0 along b, with a harmonic mean of 19.0."]}, "run_times": {"this_property": ["r²SCAN single point with band energies, 7 runs (16 atoms, 160 k-points): from 18 s (bands at 60 k-points) to 68 s (bands at 320 k-points) on 16 vCPUs (AMD EPYC), summing to 6.0 min.", "BoltzTraP2, band interpolation and Boltzmann transport, 4 runs (16 atoms, 10 bands): from 6 s (60 irreducible k-points) to 16 s (836 irreducible k-points) on 4 vCPUs (Intel Xeon), summing to 40 s.", "Together these used 99 vCPU-minutes."]}}